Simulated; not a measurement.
{"material": "amorphous SiO₂/largely crystalline HfO₂ with an oxide layer of 50% Ba and 50% Te", "family": "dipole layers between amorphous silica and largely crystalline hafnia", "design": {"dopant": "Te", "codopant": "Ba", "share": 50}, "added_cations_1e14_per_cm2": {"Ba": 3.63, "Te": 3.63}, "method": "Learned potentials made this structure. NEP89 quenched the two films, and PET-MAD relaxed them, and then, with every mass set to 25 u, melted the middle of the stack at 5000 K, held it at 3200 K for 4.5 ps, cooled it to 1400 K in 9 ps and then to 100 K, and relaxed it. r²SCAN at 500 eV (PAW, Γ point, dipole correction) then relaxed it for up to 12 steps, towards 0.12 eV/Å. Atoms tagged 0 stayed where the potentials put them, and those tagged 2 moved as one body. The undoped stacks' and crystalline oxides' values were calculated beforehand in the DFT code, with the same PAW files. A threshold shift is the vacuum step of a blank, which is the same stack with a layer of HfO₂, less this stack's.", "check_against_measurements": "This method missed its check: for six elements, differences between mean shifts were 0.32 V off, where 0.25 was allowed and predicting no change gives 0.44. That supports a large change's direction, and not its size. The other quantities are unchecked. No measured shift was compared for Ba. No measured shift was compared for Te.", "limits": "There is no silicon channel, gate metal or fixed charge, and the layer was put at the interface by hand. The potentials have no explicit long-range electrostatics. PET-MAD's energies favour large dipoles more than r²SCAN's do, so it probably exaggerates differences between layers. The slab's free faces can set its gap. The melt's height is fixed by an assumed volume for each oxide, which the added thickness mostly repeats.", "note": "This is one small glass. Its step scatters from glass to glass by 0.6 to 1.2 V, depending on the layer, so only the mean of many is a prediction. A state's shares are as the DFT code divides it among the atoms, and another division would give other shares.", "zero_of_the_shifts": "The blank only adds HfO₂ to HfO₂, which should shift nothing, yet its vacuum step lies 0.26 ± 0.05 V from that of the stack with no layer, for an unknown cause. So the zero of these shifts is unsure by about that much, and those from the blank were mostly more negative than the measured ones.", "threshold_shift_of_all_cells_V": {"mean": -1.042, "standard_error": 0.08, "cells": 127, "mean_from_the_stack_with_no_layer": -0.766}, "r2SCAN": {"vacuum_step_hafnia_less_silica_eV": -0.231, "slab_gap_eV": 3.741, "highest_filled_state_shares": {"O": 0.95, "Si": 0.0, "Hf": 0.05, "Te": 0.0, "Ba": 0.0}, "lowest_empty_state_shares": {"O": 0.48, "Si": 0.01, "Hf": 0.03, "Te": 0.45, "Ba": 0.03}, "threshold_shift_V": -1.377, "largest_force_left_eV_per_angstrom": 0.107, "dopants": {"Ba": {"effective_coordination_number": 5.83, "oxygen_bond_angstrom": 2.71, "share_of_its_oxygens_on_Si": 0.59, "share_of_its_oxygens_on_Hf": 0.27}, "Te": {"effective_coordination_number": 3.18, "oxygen_bond_angstrom": 1.911, "share_of_its_oxygens_on_Si": 0.25, "share_of_its_oxygens_on_Hf": 0.42}}, "Si_O_Si_bridges": 43, "oxygens_on_one_Si": 10, "O_O_bonds": 0}, "structure_from_the_learned_potentials": {"cell_angstrom": [10.5, 10.5, 30.0], "elements": "O O O Si O Si O Si O O O Si Si O Si O Si O O Si O O O Si Si O O O Si Si O Si O Si O Si O Si O Si O O Si O Si O O O O Si O O O O O O O O O O Si O Si O Si O O O O O Si O Hf Hf O Hf O O O O O O Hf O Hf Hf O Hf O Hf O O O O O Hf Hf Hf O O Hf O Hf O O O O Hf Hf O O O Hf O O O Hf O O Hf O O O Hf O O O O O O Hf O Hf O O O Hf O O Hf O O Hf O O O Te Ba Te Te O O O O Ba O Ba Te O Ba O O O O", "tags": "11101001101000111110100100000011100101010110010010110101001111001000111022211212212212111122111211121212112121212212112221222121211121221212122111111111111111111111", "positions_angstrom": [[2.732, 5.735, 10.08], [4.521, 0.809, 10.002], [6.188, 7.966, 10.386], [3.048, 6.274, 8.589], [6.219, 3.932, 16.974], [3.704, 4.766, 6.124], [3.866, 1.414, 7.634], [2.781, 0.197, 13.178], [10.05, 8.291, 11.93], [5.513, 8.206, 5.509], [7.918, 9.035, 16.401], [8.765, 9.824, 6.442], [5.03, 0.634, 8.451], [2.208, 0.648, 5.685], [1.132, 8.296, 11.677], [7.234, 6.009, 11.862], [5.619, 7.028, 9.169], [5.36, 7.323, 13.0], [8.313, 1.513, 10.034], [8.962, 6.721, 6.633], [3.373, 5.015, 12.734], [8.94, 5.704, 7.913], [10.147, 10.12, 5.597], [2.332, 5.486, 11.647], [7.987, 1.631, 8.428], [7.657, 6.452, 5.662], [0.04, 3.918, 9.07], [5.44, 9.821, 7.559], [5.764, 9.775, 5.952], [8.961, 4.293, 8.709], [4.155, 10.085, 13.672], [6.538, 7.503, 11.963], [2.107, 0.279, 9.811], [3.611, 1.467, 6.034], [2.461, 5.691, 5.521], [6.594, 9.301, 17.308], [8.666, 0.412, 7.631], [9.568, 0.9, 10.848], [1.766, 6.825, 7.768], [1.03, 9.748, 9.292], [6.324, 6.992, 7.706], [8.138, 4.387, 10.058], [3.022, 1.396, 10.436], [6.371, 1.542, 8.501], [6.106, 6.777, 6.101], [7.538, 8.698, 12.492], [8.414, 3.063, 7.779], [5.112, 5.533, 5.698], [1.369, 8.37, 10.068], [1.471, 6.856, 6.159], [5.743, 5.506, 9.767], [10.114, 10.234, 9.884], [4.819, 0.511, 5.357], [1.031, 4.493, 11.509], [8.879, 8.308, 7.038], [6.199, 3.56, 11.656], [3.632, 4.993, 7.744], [3.628, 3.132, 5.711], [1.813, 6.954, 12.227], [0.122, 2.095, 11.082], [9.063, 9.17, 12.862], [9.491, 9.068, 14.375], [1.202, 9.896, 6.104], [1.726, 8.403, 5.624], [6.776, 4.791, 10.829], [1.096, 9.805, 7.708], [4.09, 7.516, 8.787], [7.354, 10.024, 5.625], [9.048, 0.249, 12.254], [2.389, 2.815, 9.977], [0.876, 3.367, 10.367], [10.402, 6.494, 5.891], [4.094, 9.396, 24.209], [9.351, 9.391, 24.221], [5.241, 0.643, 24.643], [3.048, 9.382, 20.521], [1.692, 4.188, 20.955], [0.315, 2.391, 22.824], [9.509, 0.614, 20.737], [5.566, 5.895, 22.824], [5.237, 4.146, 24.638], [1.73, 5.92, 18.973], [4.09, 5.892, 24.208], [8.097, 2.391, 22.638], [5.6, 0.705, 19.334], [1.432, 0.643, 23.106], [9.482, 4.173, 20.725], [0.547, 7.562, 19.149], [1.044, 0.888, 17.097], [8.36, 5.919, 20.496], [0.318, 9.393, 22.826], [8.092, 5.895, 22.637], [1.689, 0.668, 20.957], [1.77, 2.482, 19.067], [4.519, 2.387, 18.932], [1.427, 7.642, 23.102], [5.713, 4.116, 19.239], [3.117, 2.431, 20.528], [6.95, 7.652, 20.955], [2.801, 0.648, 24.582], [0.525, 0.788, 19.239], [10.494, 7.637, 24.636], [3.081, 5.848, 20.502], [5.236, 7.643, 24.639], [4.26, 4.13, 20.744], [6.932, 0.579, 20.939], [8.055, 0.643, 24.599], [5.582, 7.537, 19.323], [4.091, 2.392, 24.211], [4.18, 0.673, 20.793], [2.84, 5.89, 22.619], [1.599, 9.381, 19.076], [1.428, 4.141, 23.104], [2.846, 9.404, 22.621], [6.954, 4.16, 20.926], [5.572, 9.396, 22.829], [8.397, 2.409, 20.507], [7.023, 5.898, 18.988], [2.797, 4.144, 24.577], [9.349, 2.389, 24.221], [0.312, 5.89, 22.821], [7.041, 9.276, 18.924], [8.052, 7.644, 24.594], [6.682, 4.144, 23.12], [10.494, 4.14, 24.638], [9.752, 2.416, 18.962], [2.844, 2.391, 22.62], [9.552, 9.935, 18.485], [2.798, 7.645, 24.571], [9.496, 7.799, 20.474], [8.356, 9.472, 20.498], [6.3, 2.219, 14.726], [9.346, 5.889, 24.22], [4.166, 7.589, 20.781], [8.051, 4.142, 24.594], [8.101, 9.401, 22.638], [0.436, 4.14, 19.209], [10.498, 0.64, 24.641], [1.668, 7.606, 20.952], [6.686, 0.644, 23.123], [5.948, 0.278, 17.204], [5.571, 2.393, 22.83], [6.681, 7.644, 23.121], [1.98, 0.924, 14.429], [1.817, 9.53, 12.512], [4.514, 5.829, 18.942], [2.663, 0.493, 16.237], [6.144, 0.939, 12.422], [7.197, 2.429, 16.355], [9.798, 9.578, 16.496], [2.374, 9.193, 16.092], [5.781, 7.914, 17.186], [10.381, 5.576, 14.785], [3.092, 1.356, 12.054], [5.538, 4.652, 13.812], [9.703, 5.885, 18.899], [8.342, 6.221, 16.678], [0.015, 3.838, 15.304], [10.395, 7.883, 17.074], [3.357, 7.61, 14.407], [7.014, 2.35, 19.05], [4.52, 9.392, 19.093], [0.364, 4.145, 17.103], [8.514, 3.717, 15.492]]}, "structure_after_r2SCAN": {"cell_angstrom": [10.5, 10.5, 30.0], "elements": "O O O Si O Si O Si O O O Si Si O Si O Si O O Si O O O Si Si O O O Si Si O Si O Si O Si O Si O Si O O Si O Si O O O O Si O O O O O O O O O O Si O Si O Si O O O O O Si O Hf Hf O Hf O O O O O O Hf O Hf Hf O Hf O Hf O O O O O Hf Hf Hf O O Hf O Hf O O O O Hf Hf O O O Hf O O O Hf O O Hf O O O Hf O O O O O O Hf O Hf O O O Hf O O Hf O O Hf O O O Te Ba Te Te O O O O Ba O Ba Te O Ba O O O O", "tags": "11101001101000111110100100000011100101010110010010110101001111001000111022211212212212111122111211121212112121212212112221222121211121221212122111111111111111111111", "positions_angstrom": [[2.703, 5.768, 10.078], [4.515, 0.824, 9.988], [6.152, 8.005, 10.339], [3.048, 6.274, 8.589], [5.813, 4.353, 16.555], [3.704, 4.766, 6.124], [3.866, 1.414, 7.634], [2.695, 0.307, 13.149], [10.039, 8.338, 11.918], [5.513, 8.206, 5.509], [7.343, 9.723, 15.866], [8.765, 9.824, 6.442], [5.03, 0.634, 8.451], [2.208, 0.648, 5.685], [1.127, 8.355, 11.683], [7.164, 6.066, 11.83], [5.61, 7.031, 9.156], [5.317, 7.451, 12.978], [8.33, 1.562, 10.019], [8.962, 6.721, 6.633], [3.269, 4.994, 12.714], [8.94, 5.704, 7.913], [10.147, 10.12, 5.597], [2.271, 5.553, 11.644], [7.987, 1.631, 8.428], [7.657, 6.452, 5.662], [0.04, 3.918, 9.07], [5.44, 9.821, 7.559], [5.764, 9.775, 5.952], [8.961, 4.293, 8.709], [4.031, 10.212, 13.754], [6.479, 7.564, 11.914], [2.108, 0.35, 9.752], [3.611, 1.467, 6.034], [2.461, 5.691, 5.521], [6.056, 9.932, 16.833], [8.666, 0.412, 7.631], [9.578, 0.951, 10.836], [1.766, 6.825, 7.768], [1.037, 9.788, 9.294], [6.324, 6.992, 7.706], [8.142, 4.431, 10.058], [3.025, 1.451, 10.4], [6.371, 1.542, 8.501], [6.106, 6.777, 6.101], [7.498, 8.761, 12.373], [8.414, 3.063, 7.779], [5.112, 5.533, 5.698], [1.376, 8.417, 10.071], [1.471, 6.856, 6.159], [5.732, 5.515, 9.739], [10.124, 10.284, 9.877], [4.819, 0.511, 5.357], [0.955, 4.575, 11.481], [8.879, 8.308, 7.038], [6.176, 3.585, 11.614], [3.632, 4.993, 7.744], [3.628, 3.132, 5.711], [1.816, 7.026, 12.239], [0.139, 2.13, 11.095], [9.002, 9.22, 12.77], [9.287, 9.11, 14.318], [1.202, 9.896, 6.104], [1.726, 8.403, 5.624], [6.763, 4.814, 10.811], [1.096, 9.805, 7.708], [4.09, 7.516, 8.787], [7.354, 10.024, 5.625], [9.04, 0.306, 12.23], [2.387, 2.878, 9.966], [0.875, 3.409, 10.375], [10.402, 6.494, 5.891], [3.572, 10.014, 23.735], [8.829, 10.009, 23.747], [4.719, 1.261, 24.169], [2.514, 9.999, 20.065], [1.185, 4.796, 20.466], [-0.207, 3.009, 22.35], [8.987, 1.255, 20.304], [5.044, 6.513, 22.35], [4.715, 4.764, 24.164], [1.241, 6.532, 18.497], [3.568, 6.51, 23.734], [7.575, 3.009, 22.164], [5.053, 1.321, 18.91], [0.91, 1.261, 22.632], [8.974, 4.807, 20.262], [0.035, 8.144, 18.721], [0.566, 1.265, 16.695], [7.828, 6.546, 20.006], [-0.204, 10.011, 22.352], [7.57, 6.513, 22.163], [1.168, 1.3, 20.492], [1.242, 3.069, 18.58], [3.994, 2.999, 18.48], [0.905, 8.26, 22.628], [5.2, 4.733, 18.759], [2.587, 3.052, 20.056], [6.422, 8.256, 20.474], [2.279, 1.266, 24.107], [-0.02, 1.415, 18.799], [9.972, 8.255, 24.162], [2.578, 6.459, 20.03], [4.714, 8.261, 24.165], [3.753, 4.757, 20.261], [6.402, 1.153, 20.467], [7.533, 1.261, 24.125], [5.068, 8.143, 18.845], [3.569, 3.01, 23.736], [3.647, 1.287, 20.352], [2.318, 6.507, 22.145], [1.024, 10.001, 18.67], [0.906, 4.759, 22.629], [2.324, 10.022, 22.147], [6.442, 4.792, 20.434], [5.05, 10.014, 22.355], [7.903, 3.052, 20.062], [6.506, 6.523, 18.476], [2.275, 4.762, 24.103], [8.827, 3.007, 23.746], [-0.21, 6.508, 22.346], [6.508, 9.803, 18.432], [7.53, 8.262, 24.12], [6.16, 4.762, 22.646], [9.972, 4.758, 24.164], [9.218, 3.067, 18.473], [2.322, 3.009, 22.146], [8.895, 10.712, 18.017], [2.276, 8.263, 24.097], [8.96, 8.429, 19.988], [7.829, 10.108, 20.021], [6.194, 2.426, 14.538], [8.824, 6.507, 23.746], [3.658, 8.203, 20.286], [7.529, 4.76, 24.12], [7.579, 10.019, 22.164], [-0.068, 4.761, 18.735], [9.976, 1.258, 24.167], [1.164, 8.206, 20.493], [6.164, 1.262, 22.649], [5.456, 0.936, 16.808], [5.049, 3.011, 22.356], [6.159, 8.262, 22.647], [1.823, 1.148, 14.262], [1.756, 9.642, 12.461], [3.992, 6.437, 18.417], [2.275, 0.732, 16.117], [6.056, 1.015, 12.449], [6.927, 2.852, 16.193], [9.23, 10.261, 16.083], [1.966, 9.454, 15.906], [5.194, 8.574, 16.667], [9.846, 6.034, 14.27], [3.107, 1.409, 12.006], [5.425, 4.798, 13.733], [9.197, 6.485, 18.422], [7.983, 6.88, 16.1], [-0.426, 4.349, 14.886], [9.793, 8.624, 16.807], [3.411, 7.819, 14.657], [6.492, 2.938, 18.63], [3.958, 10.026, 18.606], [0.02, 4.8, 16.625], [8.144, 4.203, 15.239]]}, "run_times": ["melt and quench of 2 cells with the learned potential PET-MAD, 64 runs (164 atoms): 2,436 to 5,922 s each on 4 vCPUs (AMD EPYC, Intel Xeon).", "r²SCAN relaxation, 127 runs (164 atoms): 134 to 1,048 s each on 16 vCPUs (AMD EPYC, Intel Xeon).", "HSE06 single point, 4 runs (164 atoms): 400 to 877 s each on 16 vCPUs (AMD EPYC, Intel Xeon)."]}